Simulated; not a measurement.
{"formula": "TiNiRhCu", "space_group": "F-43m", "property": "relaxed structure and formation energy", "method": {"name": "r²SCAN", "program": "dft", "known_error": "On alloys and other crystals with few anions or none in our tests, it missed measured formation enthalpies by 0.05 eV per atom and volumes by 1.5% on average. Its competing phases and elements may have used any of our builds. Put on one zero, their energies agreed within 0.13 meV per atom in nine of ten, but about one magnetic run in fifty ended in another state."}, "notes": ["A learned potential took the relaxation's first steps, and DFT finished it. No distortion of lower symmetry was looked for, except any that an order of spins or orbitals brings, so the crystal may be unstable against one.", "The hull is built from a list of measured and predicted phases of these elements, in the same method. Most of those were relaxed by a learned potential and then loosely by DFT, which in a few left the potential's cell as it was.", "In our tests the cohesive energies of 22 transition metals missed by 0.4 eV per atom on average, and a compound carries its elements' errors in proportion.", "The states at the Fermi level are averaged over about 0.1 eV.", "The formation energy is relative to ω-Ti (lower in r²SCAN than its usual form), ferromagnetic fcc Ni, fcc Rh and fcc Cu.", "Our list of phases has no other structure of this formula, so none was compared."], "values": {"formation_energy_eV_per_atom": -0.43, "energy_above_hull_meV_per_atom": 88, "cohesive_energy_eV_per_atom": 5.1, "band_gap_eV": 0.0, "states_at_fermi_level_per_eV_per_atom": 0.38, "unenhanced_sommerfeld_coefficient_mJ_per_K2_per_mol_of_atoms": 0.9, "density_g_per_cm3": 8.88, "volume_Å3_per_atom": 12.76, "magnetic_order": "none", "dimensions_of_bonding": 3, "is_polar": false, "nearest_neighbours_Å": {"Ni–Cu": 2.55, "Ti–Ni": 2.55, "Ti–Rh": 2.55}, "neighbours": {"Ti": "4 Ni at 2.55 Å, 4 Rh at 2.55 Å and 6 Cu at 2.94 Å", "Ni": "4 Cu at 2.55 Å, 4 Ti at 2.55 Å and 6 Rh at 2.94 Å", "Rh": "4 Ti at 2.55 Å, 4 Cu at 2.55 Å and 6 Ni at 2.94 Å", "Cu": "4 Ni at 2.55 Å, 4 Rh at 2.55 Å and 6 Ti at 2.94 Å"}, "lowest_mixture_of_other_formulas": [{"formula": "Ti2Rh3Cu", "space_group": "P-3m1", "share_of_atoms": 0.5, "formation_energy_eV_per_atom": -0.725, "structure_is_from": "Alexandria"}, {"formula": "TiNi3", "space_group": "P6_3/mmc", "share_of_atoms": 0.333, "formation_energy_eV_per_atom": -0.465, "structure_is_from": "the Materials Project"}, {"formula": "Cu", "share_of_atoms": 0.167}], "energy_above_that_mixture_meV_per_atom": 88}, "structure": {"cell": {"a": 5.889}, "sites": [["Ti", "4a", 0, 0, 0], ["Ni", "4c", 0.25, 0.25, 0.25], ["Rh", "4d", 0.75, 0.75, 0.75], ["Cu", "4b", 0.5, 0.5, 0.5]], "relaxed_in": "r²SCAN", "before_relaxation": {"source": "a calculated one from the Alexandria database", "space_group": "F-43m", "cell": {"a": 5.952}, "sites": [["Ti", "4a", 0, 0, 0], ["Ni", "4c", 0.25, 0.25, 0.25], ["Rh", "4d", 0.75, 0.75, 0.75], ["Cu", "4b", 0.5, 0.5, 0.5]]}}, "notes_on_the_results": {"notes": ["No lower state came from starting with parallel or opposed spins."]}, "run_times": {"relaxation_and_ground_state": ["The learned potential PET-OMat, first guess at the structure, which DFT may not use (4 atoms): 8 s on 4 vCPUs (AMD EPYC).", "r²SCAN single point, 8 runs: from 2 s (4 atoms, 9×9×9 k-mesh, light settings) to 12 s (8 atoms, 432 k-points, spin-polarised, light settings) on 4 vCPUs (AMD EPYC), summing to 42 s.", "r²SCAN relaxation, 2 runs (4 atoms): 4 s (9×9×9 k-mesh, 5 steps) and 9 s (16×16×16 k-mesh, 4 steps) on 4 vCPUs (AMD EPYC).", "r²SCAN single point with band energies (4 atoms, 1,024 k-points, bands at 145 k-points): 5 s on 4 vCPUs (AMD EPYC).", "Together these used 4.5 vCPU-minutes."]}}